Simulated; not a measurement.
{"series": "A film of a wurtzite-type crystal (0001), 8 cation planes thick, at the polar bulk's lattice, between Zr-ended ZrN(111) electrodes", "what_changes": "the film", "about": "These values are gathered from the members' own records, and the series may have further members that aren't given here. A pair of members is compared in the methods that have both. The methods disagree on it if two put it in opposite orders, each by more than any stated margin, and it's otherwise too close to tell if one is within that margin. Signs are counted likewise. A percentage is null where the mean size is within the margin. Agreement between methods doesn't show that they're right.", "quantities": [{"quantity": "the electron barrier at the top electrode, with the polarisation pointing towards it, with HSE06's band edges, in eV", "methods_and_checks": ["Each is a shorted, periodic stack at 0 K, relaxed in r²SCAN+rVV10 in VASP from one domain, with interfaces that the learned potential PET-MAD proposed. The other methods are single points on that structure. The electrodes are strained onto the film, by amounts and in cells that can differ between members. An alloy is one ordered arrangement. A stack with an electrode of pure Fe, Co or Ni has collinear spin, and any other has no spin, even if it's magnetic. A barrier is the distance from the Fermi level to the film's band edge, extrapolated to its outermost cations along the straight line of the electrostatic potential at its middle's atoms, whose slope is the field. In a polar (001) fluorite that line is fitted with a tail from each face, which falls to 31% a plane, so its field is the one that the middle would have without the faces' distortions. The values with HSE06's edges are r²SCAN+rVV10's, moved by HSE06's shift of the edge in the film's bulk, so for one bulk their changes are r²SCAN+rVV10's own. These ideal interfaces miss our marks against measured ones, which are rough, oxidised and full of defects. Our 52 barriers with HSE06's edges are a mean of 0.6 eV (28%) off, counting three that we couldn't calculate as wholly wrong, and their changes between electrodes 0.47 eV (94%), with 71% of signs right. In GaN the Fermi level always came out too near the valence band, by up to 1.2 eV. In our own tests, HSE06 in the whole stack differed from its edges alone by a mean of 0.15 eV, and by up to 0.7 (25%). An electrode twice as thick moved two stacks' barriers by up to 0.07 eV (3%), and Quantum ESPRESSO matched VASP's PBEsol barriers to a mean of 0.01 eV (under 1%). Faces of nearly the same energy can have very different barriers, and the search can miss a lower one. Between HfO₂, Hf₀.₅Zr₀.₅O₂ and ZrO₂ on one electrode, beyond the usual shift between those films, 30% of the barriers differed by over 0.25 eV (14% of their mean), and the worst by 2.5 eV, which can reverse the change on switching. So such a difference may come from the face that was found, and not from the film or electrode."]}, {"quantity": "the electron barrier at the top electrode, with the polarisation pointing towards it, in eV", "methods_and_checks": ["Each is a shorted, periodic stack at 0 K, relaxed in r²SCAN+rVV10 in VASP from one domain, with interfaces that the learned potential PET-MAD proposed. The other methods are single points on that structure. The electrodes are strained onto the film, by amounts and in cells that can differ between members. An alloy is one ordered arrangement. A stack with an electrode of pure Fe, Co or Ni has collinear spin, and any other has no spin, even if it's magnetic. A barrier is the distance from the Fermi level to the film's band edge, extrapolated to its outermost cations along the straight line of the electrostatic potential at its middle's atoms, whose slope is the field. In a polar (001) fluorite that line is fitted with a tail from each face, which falls to 31% a plane, so its field is the one that the middle would have without the faces' distortions. These ideal interfaces miss our marks against measured ones, which are rough, oxidised and full of defects. Our 52 barriers with HSE06's edges are a mean of 0.6 eV (28%) off, counting three that we couldn't calculate as wholly wrong, and their changes between electrodes 0.47 eV (94%), with 71% of signs right. In GaN the Fermi level always came out too near the valence band, by up to 1.2 eV. In our own tests, HSE06 in the whole stack differed from its edges alone by a mean of 0.15 eV, and by up to 0.7 (25%). An electrode twice as thick moved two stacks' barriers by up to 0.07 eV (3%), and Quantum ESPRESSO matched VASP's PBEsol barriers to a mean of 0.01 eV (under 1%). Faces of nearly the same energy can have very different barriers, and the search can miss a lower one. Between HfO₂, Hf₀.₅Zr₀.₅O₂ and ZrO₂ on one electrode, beyond the usual shift between those films, 30% of the barriers differed by over 0.25 eV (14% of their mean), and the worst by 2.5 eV, which can reverse the change on switching. So such a difference may come from the face that was found, and not from the film or electrode."]}, {"quantity": "the electron barrier at the top electrode, with the polarisation pointing away from it, with HSE06's band edges, in eV", "methods_and_checks": ["Each is a shorted, periodic stack at 0 K, relaxed in r²SCAN+rVV10 in VASP from one domain, with interfaces that the learned potential PET-MAD proposed. The other methods are single points on that structure. The electrodes are strained onto the film, by amounts and in cells that can differ between members. An alloy is one ordered arrangement. A stack with an electrode of pure Fe, Co or Ni has collinear spin, and any other has no spin, even if it's magnetic. A barrier is the distance from the Fermi level to the film's band edge, extrapolated to its outermost cations along the straight line of the electrostatic potential at its middle's atoms, whose slope is the field. In a polar (001) fluorite that line is fitted with a tail from each face, which falls to 31% a plane, so its field is the one that the middle would have without the faces' distortions. The values with HSE06's edges are r²SCAN+rVV10's, moved by HSE06's shift of the edge in the film's bulk, so for one bulk their changes are r²SCAN+rVV10's own. These ideal interfaces miss our marks against measured ones, which are rough, oxidised and full of defects. Our 52 barriers with HSE06's edges are a mean of 0.6 eV (28%) off, counting three that we couldn't calculate as wholly wrong, and their changes between electrodes 0.47 eV (94%), with 71% of signs right. In GaN the Fermi level always came out too near the valence band, by up to 1.2 eV. In our own tests, HSE06 in the whole stack differed from its edges alone by a mean of 0.15 eV, and by up to 0.7 (25%). An electrode twice as thick moved two stacks' barriers by up to 0.07 eV (3%), and Quantum ESPRESSO matched VASP's PBEsol barriers to a mean of 0.01 eV (under 1%). Faces of nearly the same energy can have very different barriers, and the search can miss a lower one. Between HfO₂, Hf₀.₅Zr₀.₅O₂ and ZrO₂ on one electrode, beyond the usual shift between those films, 30% of the barriers differed by over 0.25 eV (14% of their mean), and the worst by 2.5 eV, which can reverse the change on switching. So such a difference may come from the face that was found, and not from the film or electrode."]}, {"quantity": "the electron barrier at the top electrode, with the polarisation pointing away from it, in eV", "methods_and_checks": ["Each is a shorted, periodic stack at 0 K, relaxed in r²SCAN+rVV10 in VASP from one domain, with interfaces that the learned potential PET-MAD proposed. The other methods are single points on that structure. The electrodes are strained onto the film, by amounts and in cells that can differ between members. An alloy is one ordered arrangement. A stack with an electrode of pure Fe, Co or Ni has collinear spin, and any other has no spin, even if it's magnetic. A barrier is the distance from the Fermi level to the film's band edge, extrapolated to its outermost cations along the straight line of the electrostatic potential at its middle's atoms, whose slope is the field. In a polar (001) fluorite that line is fitted with a tail from each face, which falls to 31% a plane, so its field is the one that the middle would have without the faces' distortions. These ideal interfaces miss our marks against measured ones, which are rough, oxidised and full of defects. Our 52 barriers with HSE06's edges are a mean of 0.6 eV (28%) off, counting three that we couldn't calculate as wholly wrong, and their changes between electrodes 0.47 eV (94%), with 71% of signs right. In GaN the Fermi level always came out too near the valence band, by up to 1.2 eV. In our own tests, HSE06 in the whole stack differed from its edges alone by a mean of 0.15 eV, and by up to 0.7 (25%). An electrode twice as thick moved two stacks' barriers by up to 0.07 eV (3%), and Quantum ESPRESSO matched VASP's PBEsol barriers to a mean of 0.01 eV (under 1%). Faces of nearly the same energy can have very different barriers, and the search can miss a lower one. Between HfO₂, Hf₀.₅Zr₀.₅O₂ and ZrO₂ on one electrode, beyond the usual shift between those films, 30% of the barriers differed by over 0.25 eV (14% of their mean), and the worst by 2.5 eV, which can reverse the change on switching. So such a difference may come from the face that was found, and not from the film or electrode."]}, {"quantity": "the upward polarisation in the film's middle, as a share of the bulk's at the same strain, after relaxing from the upward state", "methods_and_checks": ["Each is a shorted, periodic stack at 0 K, relaxed in r²SCAN+rVV10 in VASP from one domain, with interfaces that the learned potential PET-MAD proposed. The other methods are single points on that structure. The electrodes are strained onto the film, by amounts and in cells that can differ between members. An alloy is one ordered arrangement. A stack with an electrode of pure Fe, Co or Ni has collinear spin, and any other has no spin, even if it's magnetic. The barriers' changes on switching also miss our mark. Eight are a mean of 0.7 eV (130%) from measured ones, which is worse than guessing no change. SrRuO₃'s screening length on BaTiO₃ is 2.1 and 3.4 times two measured ones. An electrode twice as thick moved two stacks' changes by 0.05 eV (14 and 10%). Faces of nearly the same energy can have very different barriers, and the search can miss a lower one. Between HfO₂, Hf₀.₅Zr₀.₅O₂ and ZrO₂ on one electrode, beyond the usual shift between those films, 30% of the barriers differed by over 0.25 eV (14% of their mean), and the worst by 2.5 eV, which can reverse the change on switching. So such a difference may come from the face that was found, and not from the film or electrode."], "members": [{"member": "Al₀.₆₇Sc₀.₃₃N", "note": "Its cell has 28 Å², with an electrode strained by up to 1%. It has doubts on a band edge that may pin a lower method.", "r²SCAN+rVV10": 0.98}, {"member": "Al₀.₇₅Sc₀.₂₅N", "note": "Its cell has 36 Å², with an electrode strained by up to 1%. It has doubts on carriers that may spill into the film in r²SCAN+rVV10.", "r²SCAN+rVV10": 1.04}, {"member": "Al₀.₇₅Y₀.₂₅N", "note": "Its cell has 37 Å², with an electrode strained by up to 3%. ", "r²SCAN+rVV10": 1.05}, {"member": "GaN", "note": "Its cell has 9 Å², with an electrode strained by up to 2%. The film is reconstructed at the face that the polarisation points towards, which can move a barrier by several tenths of an eV. ", "r²SCAN+rVV10": 1.03}, {"member": "Ga₀.₆₇Sc₀.₃₃N", "note": "Its cell has 28 Å², with an electrode strained by up to 2%. It has doubts on the k-mesh. ", "r²SCAN+rVV10": 1.06}, {"member": "ZnO", "note": "Its cell has 9 Å², with an electrode strained by up to 0%. The film is reconstructed at the face that the polarisation points towards, which can move a barrier by several tenths of an eV. It has doubts on the k-mesh and carriers that may spill into the film in r²SCAN+rVV10. ", "r²SCAN+rVV10": 0.99}, {"member": "Zn₀.₆₇Mg₀.₃₃O", "note": "Its cell has 27 Å², with an electrode strained by up to 0%. It has doubts on the k-mesh. ", "r²SCAN+rVV10": 0.96}]}, {"quantity": "the top electrode's electron barrier with the polarisation pointing away from it, less that with it pointing towards it, in eV", "methods_and_checks": ["Each is a shorted, periodic stack at 0 K, relaxed in r²SCAN+rVV10 in VASP from one domain, with interfaces that the learned potential PET-MAD proposed. The other methods are single points on that structure. The electrodes are strained onto the film, by amounts and in cells that can differ between members. An alloy is one ordered arrangement. A stack with an electrode of pure Fe, Co or Ni has collinear spin, and any other has no spin, even if it's magnetic. A barrier is the distance from the Fermi level to the film's band edge, extrapolated to its outermost cations along the straight line of the electrostatic potential at its middle's atoms, whose slope is the field. In a polar (001) fluorite that line is fitted with a tail from each face, which falls to 31% a plane, so its field is the one that the middle would have without the faces' distortions. A cubic electrode on a perovskite starts from one registry in both polarities, and otherwise each polarity has its own lowest interfaces. A change in their bonding can outweigh the imperfect screening, and reverse the sign. The barriers' changes on switching also miss our mark. Eight are a mean of 0.7 eV (130%) from measured ones, which is worse than guessing no change. SrRuO₃'s screening length on BaTiO₃ is 2.1 and 3.4 times two measured ones. An electrode twice as thick moved two stacks' changes by 0.05 eV (14 and 10%). Faces of nearly the same energy can have very different barriers, and the search can miss a lower one. Between HfO₂, Hf₀.₅Zr₀.₅O₂ and ZrO₂ on one electrode, beyond the usual shift between those films, 30% of the barriers differed by over 0.25 eV (14% of their mean), and the worst by 2.5 eV, which can reverse the change on switching. So such a difference may come from the face that was found, and not from the film or electrode."]}, {"quantity": "the top electrode's effective screening length, in Å", "methods_and_checks": ["Each is a shorted, periodic stack at 0 K, relaxed in r²SCAN+rVV10 in VASP from one domain, with interfaces that the learned potential PET-MAD proposed. The other methods are single points on that structure. The electrodes are strained onto the film, by amounts and in cells that can differ between members. An alloy is one ordered arrangement. A stack with an electrode of pure Fe, Co or Ni has collinear spin, and any other has no spin, even if it's magnetic. A barrier is the distance from the Fermi level to the film's band edge, extrapolated to its outermost cations along the straight line of the electrostatic potential at its middle's atoms, whose slope is the field. In a polar (001) fluorite that line is fitted with a tail from each face, which falls to 31% a plane, so its field is the one that the middle would have without the faces' distortions. The effective screening length is ε₀ times the barrier's change on switching, over the displacement field's. A cubic electrode on a perovskite starts from one registry in both polarities, and otherwise each polarity has its own lowest interfaces. A change in their bonding can outweigh the imperfect screening, and reverse the sign. The barriers' changes on switching also miss our mark. Eight are a mean of 0.7 eV (130%) from measured ones, which is worse than guessing no change. SrRuO₃'s screening length on BaTiO₃ is 2.1 and 3.4 times two measured ones. An electrode twice as thick moved two stacks' changes by 0.05 eV (14 and 10%). Faces of nearly the same energy can have very different barriers, and the search can miss a lower one. Between HfO₂, Hf₀.₅Zr₀.₅O₂ and ZrO₂ on one electrode, beyond the usual shift between those films, 30% of the barriers differed by over 0.25 eV (14% of their mean), and the worst by 2.5 eV, which can reverse the change on switching. So such a difference may come from the face that was found, and not from the film or electrode."]}, {"quantity": "the field along the polarisation, in MV/cm", "methods_and_checks": ["Each is a shorted, periodic stack at 0 K, relaxed in r²SCAN+rVV10 in VASP from one domain, with interfaces that the learned potential PET-MAD proposed. The other methods are single points on that structure. The electrodes are strained onto the film, by amounts and in cells that can differ between members. An alloy is one ordered arrangement. A stack with an electrode of pure Fe, Co or Ni has collinear spin, and any other has no spin, even if it's magnetic. A barrier is the distance from the Fermi level to the film's band edge, extrapolated to its outermost cations along the straight line of the electrostatic potential at its middle's atoms, whose slope is the field. In a polar (001) fluorite that line is fitted with a tail from each face, which falls to 31% a plane, so its field is the one that the middle would have without the faces' distortions. A cubic electrode on a perovskite starts from one registry in both polarities, and otherwise each polarity has its own lowest interfaces. A change in their bonding can outweigh the imperfect screening, and reverse the sign. The barriers' changes on switching also miss our mark. Eight are a mean of 0.7 eV (130%) from measured ones, which is worse than guessing no change. SrRuO₃'s screening length on BaTiO₃ is 2.1 and 3.4 times two measured ones. An electrode twice as thick moved two stacks' changes by 0.05 eV (14 and 10%). Faces of nearly the same energy can have very different barriers, and the search can miss a lower one. Between HfO₂, Hf₀.₅Zr₀.₅O₂ and ZrO₂ on one electrode, beyond the usual shift between those films, 30% of the barriers differed by over 0.25 eV (14% of their mean), and the worst by 2.5 eV, which can reverse the change on switching. So such a difference may come from the face that was found, and not from the film or electrode."]}]}